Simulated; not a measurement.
{"formula": "K2Mg(CO3)2·4H2O", "space_group": "P2_1/c", "property": "effective masses", "method": {"name": "r²SCAN+rVV10 without spin–orbit coupling or phonons, as the bare bands' conductivity masses, averaged over each edge's carriers at 300 K", "program": "The DFT code and BoltzTraP2 26.3.1", "known_error": "We have no test on bands as narrow as its holes', whose masses depend strongly on the functional, and whose real carriers often hop as small polarons, while in our tests the electrons' masses of 12 semiconductors were 8% off HSE06's."}, "notes": ["A carrier's mass is the harmonic mean over directions.", "The distance to the next band is the least at one k-point, among the states within 0.1 eV of the edge.", "A density-of-states mass gives the effective density of states at 300 K, and can lie under the conductivity mass where a band isn't parabolic.", "Values are capped at 50 mₑ. A heavier mass is only rough, and the interpolation's noise can make it far too light.", "Coordinates of k are in the reciprocal axes of the conventional cell.", "The remaining notes are on the crystal's structure and ground state.", "The gap in r²SCAN+rVV10 is typically 20 to 30% too narrow, by our tests."], "values": {"electron_mass_mₑ": 0.59, "electron_masses_by_direction_mₑ": {"along [10−1]": 0.54, "along b": 0.62, "at 23° from the normal to the bc plane": 0.63}, "electron_density_of_states_mass_mₑ": 0.59, "effective_density_of_conduction_states_at_300_K_per_cm3": 1.1e+19, "conduction_bottom_at": "Γ", "distance_to_the_next_conduction_band_eV": 0.9, "hole_mass_mₑ": 43, "hole_masses_by_direction_mₑ": {"along b": 32, "at 17° from [101]": 43, "at 17° from [10−1]": "over 50"}, "hole_density_of_states_mass_mₑ": 27, "effective_density_of_valence_states_at_300_K_per_cm3": 3.4e+21, "valence_top_at": "zone-boundary point k = (0, 0.5, 0)", "distance_to_the_next_valence_band_eV": 0.0}, "structure": {"cell": {"a": 6.707, "b": 6.178, "c": 12.005, "beta": 113.11}, "sites": [["K", "4e", 0.2284, 0.1359, 0.318], ["Mg", "2a", 0, 0, 0], ["H", "4e", 0.1958, 0.6528, 0.3601], ["H", "4e", 0.2112, 0.7015, 0.9757], ["H", "4e", 0.3125, 0.1836, 0.5772], ["H", "4e", 0.4313, 0.0942, 0.1126], ["C", "4e", 0.2581, 0.6416, 0.174], ["O", "4e", 0.109, 0.7168, 0.4032], ["O", "4e", 0.1227, 0.7005, 0.6472], ["O", "4e", 0.2975, 0.1605, 0.0545], ["O", "4e", 0.3137, 0.5456, 0.2768], ["O", "4e", 0.3384, 0.5772, 0.0977]], "relaxed_in": "r²SCAN+rVV10", "starting_structure": "a calculated one from the Materials Project"}, "ground_state": {"method": "r²SCAN+rVV10", "program": "dft", "energy_above_hull_meV_per_atom": 0, "magnetic_order": "none"}, "notes_on_the_results": {"notes": ["Holes, whose edge lies at the zone-boundary point k = (0, 0.5, 0): 32.2 mₑ along b, 42.9 at 17° from [101] and 64 at 17° from [10−1], with a harmonic mean of 42.9. Their density-of-states mass, with all bands and valleys, is 26.6 mₑ. Two bands meet at the edge."]}, "run_times": {"this_property": ["r²SCAN+rVV10 single point with band energies, 7 runs (46 atoms, 24 k-points): from 8 s (bands at 5 k-points) to 79 s (bands at 320 k-points) on 16 vCPUs, summing to 3.5 min.", "BoltzTraP2, band interpolation and Boltzmann transport (46 atoms, 6 bands, 388 irreducible k-points): 11 s on 4 vCPUs (AMD EPYC).", "Together these used 56 vCPU-minutes."]}}